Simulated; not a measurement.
{"formula": "RbNa2NbO4", "space_group": "I-42m", "property": "refractive index and optical absorption", "method": {"name": "r²SCAN by independent particles, moved to HSE06's gap, without excitons, local fields, phonons or spin–orbit coupling", "program": "dft", "known_error": "In our tests on 54 crystals with direct gaps over 1.2 eV, it missed the refractive index measured below the gap by 3% on average, while Abbe numbers were about a quarter too high, and absorption near the edge was often only half the measured."}, "notes": ["The onsets share the error of HSE06's gap. In our tests on 35 oxides of early transition metals to which it gave over 4 eV, HSE06's gap was always wider than the measured one, mostly an edge of absorption, by 1.0 eV on average.", "The remaining notes are on the crystal's structure and ground state.", "In a wide-gap oxide of Ti, V, Nb, Ta, Mo or W, the gap in r²SCAN is typically 0 to 15% below the measured edge of absorption, by our tests."], "structure": {"cell": {"a": 5.923, "c": 7.642}, "sites": [["Rb", "2a", 0, 0, 0], ["Na", "4d", 0, 0.5, 0.25], ["Nb", "2b", 0, 0, 0.5], ["O", "8i", 0.1814, 0.1814, 0.3603]], "relaxed_in": "r²SCAN", "starting_structure": "a calculated one from the Alexandria database"}, "values": {"refractive_index_at_long_wavelengths": 1.71, "electronic_permittivity": 2.92, "refractive_index_at_589_nm": 1.73, "refractive_index_at_589_nm_by_polarisation": {"across c": 1.73, "along c": 1.74}, "birefringence_at_long_wavelengths": 0.006, "birefringence_at_589_nm": 0.006, "abbe_number": 40, "onset_of_direct_absorption_at_1_per_μm_eV": 6.34, "onset_above_band_gap_eV": 0.6, "onset_of_direct_absorption_at_10_per_μm_eV": 6.79, "direct_absorption_at_589_nm_per_μm": 0, "efficiency_of_an_ideal_solar_cell_0.5_μm_thick_by_direct_absorption_percent": 0.0}, "ground_state": {"method": "r²SCAN", "program": "dft", "energy_above_hull_meV_per_atom": 20, "magnetic_order": "none"}, "notes_on_the_results": {"notes": ["Every transition is moved up by 0.97 eV, which makes the least direct gap 5.86 eV, as in HSE06. The band gap in HSE06 is 5.74 eV, and without phonons nothing is absorbed between the two.", "The transition across r²SCAN's least direct gap, at Γ, is forbidden or nearly so: its Kane energy 2|p|²/m is under 0.01 eV. The first transition at that point whose mean Kane energy is 1 eV or more lies 1.55 eV higher.", "Direct absorption that is under 1 per μm, but can still matter in a thick piece, begins at the least direct gap of 5.86 eV.", "Some polarisation reaches 1 per μm at 6.30 eV, and at 6.41 eV all of them do, a spread of 0.12 eV. By axis, it is first reached at 6.41 eV across c and 6.30 eV along c.", "Up to 13 eV, the mean ε₂, smoothed by 0.1 eV, has peaks of 6.1 at 7.3 eV, 6.6 at 9.2 eV and 2.8 at 11.0 eV."]}, "run_times": {"this_property": ["HSE06 single point with band energies (8 atoms, 75 k-points, bands at 5 k-points): 16 s on 16 vCPUs (Intel Xeon).", "r²SCAN single point with independent-particle optics (8 atoms, 5×5×5 k-mesh, 65 bands, k·p interpolation between the k-points): 34 s on 4 vCPUs (Intel Xeon).", "r²SCAN single point with independent-particle optics (8 atoms, 5×5×5 k-mesh, 1 k-point for the optics, 23 empty bands): 12 s on 4 vCPUs (Intel Xeon).", "Together these used 7.3 vCPU-minutes."]}}